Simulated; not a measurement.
{"material": "amorphous SiO₂/largely crystalline HfO₂ with an oxide layer of 75% Lu and 25% Ho", "family": "dipole layers between amorphous silica and largely crystalline hafnia", "design": {"dopant": "Ho", "codopant": "Lu", "share": 75}, "added_cations_1e14_per_cm2": {"Ho": 1.81, "Lu": 5.44}, "method": "Learned potentials made this structure. NEP89 quenched the two films, and PET-MAD relaxed them, and then, with every mass set to 25 u, melted the middle of the stack at 5000 K, held it at 3200 K for 4.5 ps, cooled it to 1400 K in 9 ps and then to 100 K, and relaxed it. r²SCAN in our DFT code at 500 eV (PAW, Γ point, dipole correction) then relaxed it for up to 12 steps, towards 0.12 eV/Å. Atoms tagged 0 stayed where the potentials put them, and those tagged 2 moved as one body. The undoped stacks' and crystalline oxides' values were calculated beforehand in our DFT code, with the same PAW files. A threshold shift is the vacuum step of a blank, which is the same stack with a layer of HfO₂, less this stack's. The learned potential is poor for open 4f shells, so it melted Y in place of Ho, and only the DFT relaxation tells the two apart. There Ho is trivalent, with its 4f electrons held in the core, so their levels are left out of the gap.", "check_against_measurements": "This method missed its check: for six elements, differences between mean shifts were 0.32 V off, where 0.25 was allowed and predicting no change gives 0.44. That supports a large change's direction, and not its size. The other quantities are unchecked. No measured shift was compared for Ho. No measured shift was compared for Lu.", "limits": "There is no silicon channel, gate metal or fixed charge, and the layer was put at the interface by hand. The potentials have no explicit long-range electrostatics. PET-MAD's energies favour large dipoles more than r²SCAN's do, so it probably exaggerates differences between layers. The slab's free faces can set its gap. The melt's height is fixed by an assumed volume for each oxide, which the added thickness mostly repeats.", "note": "This is one small glass. Its step scatters from glass to glass by 0.6 to 1.2 V, depending on the layer, so only the mean of many is a prediction. A state's shares are as our DFT code divides it among the atoms, and another division would give other shares.", "caution": "Some of these results are doubtful; see the notes after them.", "zero_of_the_shifts": "The blank only adds HfO₂ to HfO₂, which should shift nothing, yet its vacuum step lies 0.26 ± 0.05 V from that of the stack with no layer, for an unknown cause. So the zero of these shifts is unsure by about that much, and those from the blank were mostly more negative than the measured ones. This layer's mean shift is negative from the blank and positive from the stack with no layer, so the calculation doesn't show which way it moves a threshold.", "threshold_shift_of_all_cells_V": {"mean": -0.136, "standard_error": 0.077, "cells": 128, "mean_from_the_stack_with_no_layer": 0.129}, "r2SCAN": {"vacuum_step_hafnia_less_silica_eV": -1.003, "slab_gap_eV": 3.699, "highest_filled_state_shares": {"O": 0.91, "Si": 0.01, "Hf": 0.03, "Lu": 0.05, "Ho": 0.0}, "lowest_empty_state_shares": {"O": 0.53, "Si": 0.46, "Hf": 0.0, "Lu": 0.01, "Ho": 0.0}, "threshold_shift_V": -0.226, "largest_force_left_eV_per_angstrom": 0.069, "dopants": {"Ho": {"effective_coordination_number": 5.93, "oxygen_bond_angstrom": 2.291, "share_of_its_oxygens_on_Si": 0.46, "share_of_its_oxygens_on_Hf": 0.69}, "Lu": {"effective_coordination_number": 5.2, "oxygen_bond_angstrom": 2.195, "share_of_its_oxygens_on_Si": 0.44, "share_of_its_oxygens_on_Hf": 0.6}}, "Si_O_Si_bridges": 40, "oxygens_on_one_Si": 15, "O_O_bonds": 0}, "structure_from_the_learned_potentials": {"cell_angstrom": [10.5, 10.5, 29.0], "elements": "O Si O O Si Si O O O O O Si O Si O Si O O Si O O O O Si Si O Si O Si O Si O O O Si Si O O Si O O O Si O Si O Si Si Si O O O Si Si O O O Si O O O O O O O Si O O O O O O O O O Hf Hf O O O O O O O O Hf O O O O O O O Hf O O O O O O Hf Hf O O O O Hf O Hf Hf O O O Hf Hf O O O O Hf O O O Hf O Hf O O O Hf Hf Hf O Hf O Hf O Hf Hf Hf Hf O O Hf Lu O O O Lu O Ho O O Lu O O O Lu Lu O Ho O O Lu", "tags": "10000011001001100010110110111100101010111001000100110000111000100000101021221112222212211222121221111221111112211112122111212222222222111122111111111111111111111111", "positions_angstrom": [[8.319, 9.534, 9.615], [5.124, 1.172, 6.219], [5.323, 3.706, 8.557], [8.865, 1.651, 5.922], [7.66, 2.62, 6.441], [10.136, 1.412, 6.892], [9.814, 3.608, 13.702], [4.018, 0.464, 10.258], [8.237, 4.099, 6.189], [4.528, 6.225, 8.563], [0.421, 7.927, 12.638], [8.641, 9.618, 8.049], [7.549, 8.554, 5.198], [0.954, 0.515, 11.295], [2.275, 4.121, 12.615], [0.167, 6.698, 8.583], [8.772, 8.165, 7.347], [3.753, 8.69, 9.024], [2.988, 10.052, 9.433], [9.89, 0.076, 7.771], [1.688, 6.101, 11.191], [4.958, 1.412, 12.586], [0.75, 8.021, 7.787], [0.238, 6.774, 11.535], [4.085, 0.845, 13.84], [2.434, 0.303, 8.083], [7.195, 8.835, 10.601], [7.98, 8.131, 11.766], [2.085, 4.538, 11.056], [3.256, 4.32, 9.952], [5.025, 7.752, 8.608], [9.002, 6.321, 5.379], [6.165, 1.882, 10.292], [10.246, 2.674, 7.921], [7.389, 2.396, 17.72], [6.013, 2.256, 8.754], [7.908, 3.751, 16.946], [3.163, 4.462, 7.16], [0.132, 2.598, 9.487], [5.038, 5.233, 15.586], [6.27, 9.994, 11.299], [3.552, 1.296, 5.839], [1.809, 5.321, 6.858], [0.197, 0.115, 12.662], [9.44, 5.14, 6.407], [1.423, 5.681, 8.411], [2.34, 0.419, 6.473], [9.132, 5.086, 13.479], [8.935, 7.883, 5.739], [7.305, 10.165, 7.325], [1.679, 9.859, 10.396], [9.737, 5.855, 14.806], [4.047, 4.688, 8.552], [1.264, 8.144, 6.238], [5.156, 1.198, 7.857], [0.493, 4.634, 6.137], [6.216, 7.916, 9.68], [5.321, 0.782, 11.151], [10.323, 1.244, 10.209], [9.471, 5.82, 7.885], [0.996, 1.225, 6.067], [10.416, 8.448, 5.334], [9.7, 5.66, 12.077], [2.024, 6.709, 5.991], [6.22, 2.295, 5.729], [6.49, 9.203, 6.276], [7.465, 2.416, 8.045], [5.609, 8.139, 7.132], [10.227, 7.184, 10.035], [2.268, 9.375, 5.951], [1.876, 1.75, 11.663], [5.518, 10.246, 5.542], [4.412, 4.896, 23.752], [10.313, 9.064, 15.212], [6.896, 10.145, 21.985], [8.371, 3.145, 23.372], [9.971, 6.738, 19.593], [7.742, 1.09, 16.859], [7.342, 6.548, 16.908], [1.646, 3.142, 21.986], [4.414, 8.394, 23.749], [6.894, 3.146, 21.989], [9.619, 3.154, 21.784], [4.414, 1.395, 23.749], [0.119, 4.869, 20.147], [5.782, 4.896, 22.279], [4.372, 10.147, 21.792], [2.601, 6.672, 17.936], [5.128, 0.565, 15.109], [1.647, 6.642, 21.988], [1.972, 1.39, 23.799], [9.666, 1.397, 23.738], [7.537, 5.214, 13.644], [0.533, 4.892, 22.271], [0.137, 1.738, 15.5], [7.226, 8.396, 23.8], [1.971, 4.89, 23.801], [0.193, 10.246, 17.828], [8.167, 7.338, 19.417], [5.34, 1.444, 20.183], [6.694, 9.777, 15.617], [0.536, 8.391, 22.269], [4.368, 6.647, 21.794], [5.779, 2.711, 17.899], [5.641, 8.358, 20.114], [2.635, 7.207, 15.09], [1.328, 10.101, 19.356], [2.743, 9.699, 16.284], [6.764, 8.037, 18.268], [0.537, 1.391, 22.268], [7.227, 1.394, 23.799], [10.354, 6.171, 17.703], [1.727, 4.509, 15.881], [3.618, 7.984, 16.623], [4.414, 3.251, 19.602], [1.972, 8.393, 23.8], [0.348, 3.355, 17.979], [6.896, 6.645, 21.99], [1.649, 10.142, 21.983], [9.597, 0.236, 16.195], [0.481, 8.371, 20.113], [5.551, 4.852, 19.834], [9.665, 4.897, 23.745], [9.96, 2.95, 19.682], [9.667, 8.394, 23.74], [8.372, 6.643, 23.373], [4.367, 3.15, 21.794], [9.619, 6.646, 21.784], [7.225, 4.895, 23.802], [3.117, 3.141, 23.378], [8.373, 10.143, 23.37], [5.784, 1.394, 22.278], [9.622, 10.146, 21.784], [3.119, 10.141, 23.376], [7.635, 8.082, 14.578], [6.169, 6.512, 14.392], [2.964, 4.887, 19.767], [3.859, 6.724, 19.671], [3.118, 6.641, 23.378], [5.785, 8.395, 22.277], [4.605, 10.116, 19.631], [8.183, 2.384, 19.143], [0.553, 1.35, 20.158], [1.871, 4.754, 17.86], [9.056, 9.12, 13.249], [8.192, 0.092, 14.569], [3.092, 1.952, 14.578], [3.219, 10.088, 13.383], [3.239, 5.284, 14.321], [5.339, 8.178, 15.575], [9.986, 3.897, 15.983], [3.32, 3.286, 17.85], [8.049, 9.095, 17.05], [1.154, 2.377, 13.559], [3.028, 0.678, 18.847], [5.442, 9.762, 17.792], [3.066, 8.698, 19.573], [1.733, 8.888, 14.161], [6.08, 4.956, 17.371], [5.056, 6.883, 18.049], [3.61, 1.26, 16.725], [4.684, 6.373, 13.224], [0.728, 3.815, 10.255], [9.218, 7.346, 16.188]]}, "structure_after_r2SCAN": {"cell_angstrom": [10.5, 10.5, 29.0], "elements": "O Si O O Si Si O O O O O Si O Si O Si O O Si O O O O Si Si O Si O Si O Si O O O Si Si O O Si O O O Si O Si O Si Si Si O O O Si Si O O O Si O O O O O O O Si O O O O O O O O O Hf Hf O O O O O O O O Hf O O O O O O O Hf O O O O O O Hf Hf O O O O Hf O Hf Hf O O O Hf Hf O O O O Hf O O O Hf O Hf O O O Hf Hf Hf O Hf O Hf O Hf Hf Hf Hf O O Hf Lu O O O Lu O Ho O O Lu O O O Lu Lu O Ho O O Lu", "tags": "10000011001001100010110110111100101010111001000100110000111000100000101021221112222212211222121221111221111112211112122111212222222222111122111111111111111111111111", "positions_angstrom": [[8.339, 9.512, 9.613], [5.124, 1.172, 6.219], [5.323, 3.706, 8.557], [8.865, 1.651, 5.922], [7.66, 2.62, 6.441], [10.136, 1.412, 6.892], [9.85, 3.334, 13.564], [4.011, 0.452, 10.243], [8.237, 4.099, 6.189], [4.528, 6.225, 8.563], [0.452, 7.722, 12.648], [8.641, 9.618, 8.049], [7.549, 8.554, 5.198], [0.931, 0.4, 11.273], [2.338, 3.943, 12.561], [0.167, 6.698, 8.583], [8.772, 8.165, 7.347], [3.753, 8.69, 9.024], [2.98, 10.037, 9.426], [9.89, 0.076, 7.771], [1.746, 5.98, 11.188], [4.969, 1.29, 12.579], [0.75, 8.021, 7.787], [0.285, 6.614, 11.51], [4.147, 0.546, 13.767], [2.434, 0.303, 8.083], [7.206, 8.785, 10.565], [7.966, 8.006, 11.694], [2.124, 4.42, 11.033], [3.287, 4.249, 9.93], [5.025, 7.752, 8.608], [9.002, 6.321, 5.379], [6.168, 1.856, 10.287], [10.246, 2.674, 7.921], [7.424, 1.993, 17.611], [6.013, 2.256, 8.754], [7.93, 3.316, 16.784], [3.163, 4.462, 7.16], [0.141, 2.529, 9.481], [5.101, 4.843, 15.403], [6.281, 9.942, 11.25], [3.552, 1.296, 5.839], [1.809, 5.321, 6.858], [0.182, -0.064, 12.614], [9.44, 5.14, 6.407], [1.423, 5.681, 8.411], [2.34, 0.419, 6.473], [9.17, 4.8, 13.327], [8.935, 7.883, 5.739], [7.305, 10.165, 7.325], [1.663, 9.773, 10.348], [9.751, 5.553, 14.668], [4.047, 4.688, 8.552], [1.264, 8.144, 6.238], [5.156, 1.198, 7.857], [0.493, 4.634, 6.137], [6.234, 7.88, 9.644], [5.333, 0.73, 11.116], [10.327, 1.175, 10.193], [9.471, 5.82, 7.885], [0.996, 1.225, 6.067], [10.416, 8.448, 5.334], [9.754, 5.455, 11.965], [2.024, 6.709, 5.991], [6.22, 2.295, 5.729], [6.49, 9.203, 6.276], [7.465, 2.416, 8.045], [5.609, 8.139, 7.132], [10.27, 7.141, 10.055], [2.268, 9.375, 5.951], [1.882, 1.597, 11.674], [5.518, 10.246, 5.542], [4.478, 4.425, 23.567], [10.361, 8.789, 15.133], [6.963, 9.674, 21.8], [8.438, 2.675, 23.187], [10.042, 6.268, 19.413], [7.746, 0.645, 16.822], [7.388, 6.122, 16.686], [1.713, 2.671, 21.801], [4.48, 7.923, 23.564], [6.96, 2.676, 21.804], [9.685, 2.683, 21.599], [4.481, 0.924, 23.564], [0.188, 4.415, 19.973], [5.848, 4.425, 22.094], [4.438, 9.676, 21.607], [2.674, 6.176, 17.746], [5.209, 0.204, 14.999], [1.713, 6.171, 21.803], [2.038, 0.919, 23.614], [9.733, 0.927, 23.553], [7.575, 4.909, 13.438], [0.599, 4.422, 22.086], [0.085, 1.477, 15.407], [7.292, 7.926, 23.615], [2.038, 4.419, 23.616], [0.235, 9.88, 17.701], [8.223, 6.81, 19.221], [5.436, 0.985, 20.005], [6.738, 9.405, 15.536], [0.602, 7.92, 22.084], [4.434, 6.177, 21.609], [5.809, 2.287, 17.755], [5.719, 7.913, 19.941], [2.691, 6.934, 15.025], [1.4, 9.664, 19.179], [2.793, 9.365, 16.202], [6.834, 7.575, 18.109], [0.603, 0.921, 22.083], [7.293, 0.924, 23.614], [10.386, 5.724, 17.506], [1.744, 4.075, 15.642], [3.682, 7.652, 16.595], [4.457, 2.782, 19.436], [2.038, 7.923, 23.615], [0.374, 2.96, 17.791], [6.962, 6.174, 21.805], [1.715, 9.672, 21.798], [9.623, -0.056, 16.095], [0.567, 7.903, 19.912], [5.573, 4.406, 19.671], [9.731, 4.427, 23.56], [10.046, 2.508, 19.508], [9.733, 7.923, 23.555], [8.439, 6.173, 23.188], [4.433, 2.68, 21.609], [9.686, 6.176, 21.599], [7.291, 4.424, 23.617], [3.184, 2.67, 23.193], [8.439, 9.673, 23.185], [5.85, 0.924, 22.093], [9.689, 9.675, 21.599], [3.185, 9.671, 23.19], [7.693, 7.778, 14.468], [6.258, 6.197, 14.282], [3.001, 4.4, 19.59], [3.915, 6.211, 19.498], [3.185, 6.17, 23.193], [5.851, 7.925, 22.092], [4.68, 9.67, 19.469], [8.23, 2.028, 19.019], [0.628, 0.906, 19.982], [1.951, 4.275, 17.628], [9.111, 8.912, 13.171], [8.212, -0.199, 14.512], [3.134, 1.561, 14.585], [3.335, 9.781, 13.242], [3.311, 5.059, 14.199], [5.385, 7.795, 15.507], [9.957, 3.625, 15.86], [3.381, 2.834, 17.65], [8.094, 8.688, 16.964], [1.246, 2.206, 13.598], [3.107, 0.28, 18.753], [5.469, 9.354, 17.616], [3.162, 8.227, 19.245], [1.829, 8.654, 14.145], [6.101, 4.534, 17.178], [5.119, 6.429, 17.898], [3.763, 0.841, 16.639], [4.768, 6.138, 13.119], [0.784, 3.722, 10.235], [9.295, 7.034, 16.054]]}, "notes_on_the_results": {"known_limit": "Where our DFT code holds a lanthanide's 4f shell in the core, it uses pslibrary's PAW files with an added f projector. That projector was set by agreement with VASP, so a repeat in VASP isn't wholly independent. "}, "run_times": ["melt and quench of 2 cells with the learned potential PET-MAD, 64 runs (164 atoms): 2,231 to 6,120 s each on 4 vCPUs (AMD EPYC, Intel Xeon).", "r²SCAN relaxation in our DFT code, 128 runs (164 atoms): 119 to 1,340 s each on 16 vCPUs (AMD EPYC, Intel Xeon).", "HSE06 single point in our DFT code, 4 runs (164 atoms): 562 to 1,025 s each on 16 vCPUs (AMD EPYC, Intel Xeon)."]}